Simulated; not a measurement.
{"film": "amorphous InGaZnO₄ of low density (4.75 g/cm³)", "defect": "an oxygen vacancy", "method": "Plane-wave PAW DFT in VASP 6.6.1, with the potentials In_d, Ga_d_GW, Zn, O and H, at 450 eV, in a periodic amorphous cell of about 72 metal atoms, made self-consistent at the one k-point (¼, ¼, ¼). Each run begins with a rough one in PBEsol, which in a charged cell gives a BRMIX warning, as it starts from neutral atoms. Every run is a single point at a structure that r²SCAN relaxed in our DFT code, in a cell that a learned potential had quenched. A defect's structure is a minimum from a search about one site. It needn't be the lowest there, nor its charge the stable one. The cell has one defect for about 100 O, and a uniform background cancels any charge. Its O are matched to the perfect film's by the least movement, which also names any vacant site, and a distance from the defect is from the nearest of that site and its H. The O K edge is the absorption of X-rays by one O's 1s electron, in the dipole approximation, as the mean of three polarisations. The cell is made self-consistent, without spin, with a whole 1s electron or half of one taken from that O and from the cell, in the meta-GGA r²SCAN or LAK. With that density held, the empty levels are found at four special k-points. A line's energy is its level, plus the cost in total energy of the whole hole in the same functional, plus one constant for each method, which puts crystalline ZnO's highest peak at 537.6 eV, the median of seven published spectra, which span 1.1 eV. Lines are Gaussians, 1 eV wide at half height, and there are no vibrations or excitations of a second electron. Everything is for 528 to 548 eV. The edge is where the cross-section first reaches 0.25 Mb, the mean energy is weighted by it, and a peak is a maximum that stands out by 3% of the highest. An initial-state shift is the depth of r²SCAN's 1s level with no hole, less the mean in the perfect cell. For that, the levels of the half of the atoms that lie furthest from the defect are aligned with the perfect cell's. The O is the hydroxyl's, or at a vacancy the one within 4 Å whose level the vacancy changes most, up or down. It's compared with the O at the same site of the perfect film. A film's spectrum would be the mean over all its O. The initial-state shifts aren't corrected for the charged defect's periodic images or background. In, Ga and Zn count as bonded to O within 2.65, 2.35 and 2.5 Å, and to H within 2.45, 2.2 and 2.25, and H to O within 1.3.", "film's_making": "The film is modelled by 8 cubic, periodic and stoichiometric cells of 168 atoms, with no surface and no hydrogen of their own. A learned potential cooled each from a melt, at 10 K/ps from 1,900 to 700 K, in a swollen box that it then released, which left it less dense, with wider voids. r²SCAN relaxed the cells to zero pressure, though a cube keeps a shear stress of about 1 GPa, and aged them: it put a vacancy (neutral, and +2) or a proton at each O, or a hydride beside each metal atom, relaxed, undid that and relaxed again, and kept any form that was over 0.04 eV lower with no O–O or metal–metal bond. A wider search can still find lower ones. A sputtered or ALD film isn't made so, and its structure may differ.", "known_errors": "At three sites in r²SCAN with a whole hole, a 3×3×3 mesh in place of the four k-points changed the cross-section by 1% on average, and moved the edge and peaks by at most 0.1 eV, though a faint peak can come or go. No larger cell was tried, and no second code has repeated a spectrum.", "lab_check": "Six measured peaks of crystalline β-Ga₂O₃, In₂O₃ and Mg(OH)₂ were compared with our nearest ones. On the scale that we had fixed beforehand, from the highest peaks of ZnO and MgO, r²SCAN's with a whole hole were 1.0 eV off on average, or 30% of the peaks' spacing, which misses our bar of 15%. That matched different peaks of MgO, so after seeing the spectra we set the scale here on ZnO alone. On it the miss is 0.5 eV (15%) with a whole hole in either functional, which is no fresh test. Half a hole does as well on the oxides, but gives no separate first peak in the hydroxide. The heights weren't checked, and we found no measured spectrum of a film like these or of a defect.", "series": "O K edges: oxygen vacancies in amorphous InGaZnO₄ of low density (4.75 g/cm³)", "cell": {"name": "cell 1, site 100, from a later search", "atoms_with_no_defect": "In24 Ga24 Zn24 O96", "side_Å": 13.92, "film's_density_g/cm³": 4.75}, "charge": "+2", "metals_about_the_vacant_site_in_the_perfect_film": "InGaZn2", "atoms_within_4_Å_of_the_defect_or_described_below,_by_their_numbers_in_this_cell,_xyz_in_Å": "the vacant site: 0.00 0.00 0.00; Zn 67: -0.02 1.44 1.27; Ga 26: 0.55 -2.11 -0.16; O 155: 1.42 1.66 -0.04; O 113: 1.97 -0.99 -0.40; O 79: -1.25 -1.90 -0.86; O 105: 0.89 -0.15 2.38; In 8: 1.79 0.52 -1.85; Zn 53: -1.59 -0.24 -2.14; O 137: -1.90 1.51 1.69; O 164: 0.10 -0.10 -2.97; Zn 58: 2.54 -0.69 1.40; O 99: -2.56 1.16 -1.33; O 151: 0.39 -2.68 1.54; O 156: -1.90 -1.20 2.58; Ga 46: -0.10 -1.59 3.07; In 4: -2.64 -2.20 0.86; O 90: 0.99 -3.32 -1.44; Ga 45: 3.04 2.19 0.75; O 152: 0.64 2.57 2.88", "about_this_form": ["The film doesn't go back once this defect is undone, so its changes include a lasting rearrangement."], "O": "atom 90", "is": "the most changed O within 4 Å", "neighbours_(and_how_many_O_each_metal_has)": "Ga at 1.82 Å (4 O), Ga at 1.85 Å (4 O), In at 2.15 Å (5 O)", "from_the_defect_Å": 3.75, "in_the_perfect_film": "Ga at 1.92 Å (4 O), Ga at 1.94 Å (5 O), Ga at 1.97 Å (4 O), In at 2.51 Å (5 O)", "moved_from_there_Å": 0.44, "initial-state_shift_in_r²SCAN_eV": 0.05, "of_which_the_change_from_the_perfect_film_eV": -0.73, "absorption_in_the_perfect_film": {"cross-section_in_Mb_at_every_0.5_eV_from_528_eV": {"r²SCAN, whole hole": "0.00 0.00 0.00 0.00 0.00 0.00 0.00 0.01 0.04 0.14 0.32 0.60 0.91 1.18 1.37 1.35 1.16 1.01 1.01 0.91 0.77 0.63 0.57 0.52 0.49 0.49 0.47 0.44 0.40 0.39 0.38 0.36 0.33 0.30 0.30 0.31 0.35 0.38 0.37 0.35 0.35", "r²SCAN, half a hole": "0.00 0.00 0.00 0.00 0.00 0.00 0.01 0.03 0.08 0.17 0.30 0.47 0.64 0.87 1.13 1.33 1.22 1.19 1.31 1.34 1.20 0.97 0.80 0.70 0.66 0.65 0.60 0.54 0.51 0.51 0.49 0.45 0.39 0.36 0.36 0.40 0.42 0.44 0.42 0.39 0.39", "LAK, whole hole": "0.00 0.00 0.00 0.00 0.00 0.00 0.00 0.01 0.05 0.15 0.34 0.62 0.90 1.13 1.28 1.29 1.15 1.05 0.99 0.85 0.72 0.58 0.52 0.49 0.48 0.48 0.47 0.43 0.39 0.37 0.37 0.35 0.32 0.30 0.30 0.31 0.34 0.36 0.36 0.35 0.34"}, "peaks_in_eV_(and_Mb)": {"r²SCAN, whole hole": "535.2 (1.39)", "r²SCAN, half a hole": "535.5 (1.33), 537.3 (1.34), 546.5 (0.44)", "LAK, whole hole": "535.3 (1.31)"}, "edge_eV": {"r²SCAN, whole hole": 532.83, "r²SCAN, half a hole": 532.81, "LAK, whole hole": 532.8}, "mean_energy_eV": {"r²SCAN, whole hole": 538.59, "r²SCAN, half a hole": 538.98, "LAK, whole hole": 538.58}}, "absorption_with_the_defect": {"cross-section_in_Mb_at_every_0.5_eV_from_528_eV": {"r²SCAN, whole hole": "0.00 0.00 0.00 0.00 0.00 0.00 0.01 0.07 0.19 0.35 0.52 0.71 0.86 0.87 0.87 0.89 0.81 0.84 0.88 0.86 0.81 0.73 0.71 0.70 0.60 0.47 0.39 0.35 0.32 0.38 0.43 0.38 0.36 0.40 0.46 0.46 0.43 0.44 0.47 0.47 0.44", "r²SCAN, half a hole": "0.00 0.00 0.00 0.00 0.00 0.01 0.04 0.11 0.20 0.28 0.38 0.58 0.79 0.82 0.82 0.82 0.86 0.95 1.01 1.08 1.01 0.88 0.92 0.97 0.84 0.62 0.51 0.44 0.46 0.51 0.46 0.40 0.41 0.47 0.51 0.49 0.50 0.54 0.56 0.55 0.52", "LAK, whole hole": "0.00 0.00 0.00 0.00 0.00 0.00 0.02 0.08 0.20 0.36 0.54 0.73 0.84 0.83 0.87 0.84 0.79 0.85 0.86 0.82 0.76 0.68 0.67 0.67 0.57 0.45 0.37 0.33 0.32 0.38 0.42 0.38 0.36 0.40 0.45 0.44 0.42 0.45 0.47 0.45 0.42"}, "peaks_in_eV_(and_Mb)": {"r²SCAN, whole hole": "535.3 (0.90), 537.0 (0.88), 543.0 (0.43), 545.3 (0.47), 547.2 (0.47)", "r²SCAN, half a hole": "537.6 (1.08), 539.4 (0.97), 542.5 (0.51), 547.0 (0.56)", "LAK, whole hole": "535.1 (0.88), 536.8 (0.87), 542.9 (0.42), 545.2 (0.45), 547.0 (0.47)"}, "edge_eV": {"r²SCAN, whole hole": 532.21, "r²SCAN, half a hole": 532.28, "LAK, whole hole": 532.16}, "mean_energy_eV": {"r²SCAN, whole hole": 539.01, "r²SCAN, half a hole": 539.35, "LAK, whole hole": 538.98}}, "change_from_the_perfect_film_eV": {"edge": {"r²SCAN, whole hole": -0.63, "r²SCAN, half a hole": -0.53, "LAK, whole hole": -0.64}, "mean energy": {"r²SCAN, whole hole": 0.42, "r²SCAN, half a hole": 0.37, "LAK, whole hole": 0.4}}, "run_times": ["r²SCAN ground state, with core levels and field gradients, in VASP, 2 runs (167 to 168 atoms): 621 to 685 s each on 16 vCPUs (AMD EPYC, Intel Xeon).", "r²SCAN single point with a core hole, and its absorption at that density, in VASP, 2 runs (167 to 168 atoms): 2,670 to 2,747 s each on 16 vCPUs (AMD EPYC, Intel Xeon).", "r²SCAN single point with half a core hole, and its absorption at that density, in VASP, 2 runs (167 to 168 atoms): 2,700 to 2,742 s each on 16 vCPUs (AMD EPYC, Intel Xeon).", "LAK single point with a core hole, and its absorption at that density, in VASP, 2 runs (167 to 168 atoms): 2,907 to 3,267 s each on 16 vCPUs (Intel Xeon).", "LAK ground state, with core levels and field gradients, in VASP, 2 runs (167 to 168 atoms): 886 to 925 s each on 16 vCPUs (AMD EPYC, Intel Xeon)."]}